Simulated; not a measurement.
{"formula": "Tb2CuGe4O12", "space_group": "P-1", "property": "surface energy and band edges", "of": {"face": "(1 1 1)", "termination": "O, with GeO at 1.42 Å, O at 1.80 Å, Tb at 2.00 Å and 2 O at 2.23 Å beneath it as cut"}, "method": {"name": "r²SCAN on a slab", "program": "our DFT code"}, "notes": ["The cut isn't flat, but goes round some atoms.", "The slab is bare and stoichiometric. A learned potential (PET-OMat) chose its cut and starting positions, from which r²SCAN relaxed it, with its middle held.", "The remaining notes are on the crystal's structure and ground state.", "Tb is calculated as trivalent, with its 4f electrons held in the core, so their moment and levels are left out. Its PAW file is pslibrary's, regenerated with an added f projector that was set by agreement with VASP.", "Tb's filled 4f level can really lie above the anions' bands, and narrow the gap greatly.", "r²SCAN can choose the wrong magnetic order, or give one to a crystal that really has none."], "caution": "Some of these results are doubtful; see the notes after them.", "values": {"surface_energy_J_per_m2": null, "ionisation_energy_eV": null, "electron_affinity_eV": null}, "structure": {"cell": {"a": 4.919, "b": 7.232, "c": 7.943, "alpha": 66.4, "beta": 87.1, "gamma": 77.28}, "sites": [["Tb", "2i", 0.0481, 0.7685, 0.4533], ["Cu", "1a", 0, 0, 0], ["Ge", "2i", 0.4208, 0.3829, 0.7961], ["Ge", "2i", 0.4608, 0.1677, 0.2218], ["O", "2i", 0.2192, 0.4214, 0.608], ["O", "2i", 0.2293, 0.0653, 0.3875], ["O", "2i", 0.2474, 1.0058, 0.7985], ["O", "2i", 0.2522, 0.7736, 0.1905], ["O", "2i", 0.2659, 0.3053, 0.0103], ["O", "2i", 0.4157, 0.6546, 0.7148]], "relaxed_in": "r²SCAN", "starting_structure": "a measured one from the Crystallography Open Database", "slab": {"atoms": 190, "thickness_A": 20.8, "surface_cell": {"a": 8.33, "b": 14.8, "gamma": 100.5}}}, "ground_state": {"method": "r²SCAN", "program": "our DFT code", "energy_above_hull_meV_per_atom": 21, "magnetic_order_without_4f_moments": "antiferromagnetic", "kind_of_order_is_decided_in_this_method": false}, "notes_on_the_results": {"notes": ["More than 3.5 Å below the face, neighbouring atoms move 0.5 Å against each other as the slab relaxes, so it may no longer be a piece of this crystal. So its figures are unreliable, and none is given as a value.", "The cut breaks 13.2 Tb–O (2.29 to 2.57 Å) bonds per nm², besides 3.3 Cu–O (2.83 Å) contacts, for the two new faces together.", "The remaining notes are on the crystal's structure and ground state.", "The magnetic order is undecided, since the lowest states are too close to rank with confidence.", "The gap depends on the order: in r²SCAN and on the same k-points, another state, with a net moment of 1.0 μB per formula unit, has a gap that is 0.10 eV narrower.", "Without a U, the gap in r²SCAN of a compound with moments on an open d shell can be several times too narrow."], "on_the_method": {"known_error": "None applies, since it gives no value."}}, "run_times": {"this_property": ["The learned potential PET-OMat, first guess at the structure, which DFT may not use (38 atoms): 15 s on 4 vCPUs (AMD EPYC).", "The learned potential PET-OMat, screening and relaxations of candidate slabs, 5 runs: from 11 s (at most 96 atoms) to 16 min (at most 200 atoms, 10 faces) on 16 vCPUs, summing to 30 min.", "Our DFT code, r²SCAN relaxation in a fixed cell, 8 runs (spin-polarised, cell with vacuum): from 79 s (76 atoms, 6 k-points, 6 steps) to 7.3 min (190 atoms, 6 k-points, 6 steps) on 16 vCPUs, summing to 32 min.", "Our DFT code, r²SCAN single point, 14 runs (spin-polarised): from 19 s (38 atoms, 36 k-points) to 4.8 min (190 atoms, 6 k-points, cell with vacuum) on 16 vCPUs, summing to 26 min.", "Our DFT code, r²SCAN single point with band energies, 5 runs (spin-polarised): from 18 s (38 atoms, 18 k-points, bands at 1 k-point) to 12 min (190 atoms, 6 k-points, bands at 17 k-points, cell with vacuum) on 16 vCPUs (AMD EPYC), summing to 34 min.", "Our DFT code, HSE06 single point with band energies (38 atoms, 18 k-points, bands at 3 k-points, spin-polarised): 22 min on 32 vCPUs (Intel Xeon).", "Our DFT code, HSE06 single point, 3 runs (spin-polarised, cell with vacuum): from 77 min (76 atoms, 4 k-points) to 3.6 h (114 atoms, 2 k-points) on 32 vCPUs (Intel Xeon), summing to 8.2 h.", "Together these used 307 vCPU-hours.", "These runs were for 4 cuts of its faces together."]}}